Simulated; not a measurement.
{"material": "BiTeBr on WSi₂N₄", "family": "stacked monolayers of unlike semiconductors", "design": {"first": "WSi2N4", "second": "BiTeBr"}, "what": "The band offsets of one monolayer on another. The barrier for an electron is the second sheet's conduction edge less the first's, and for a hole the first's valence edge less the second's. Where a sheet's two faces are of different elements, the one named last faces the other sheet. A polar sheet's free structure may be given either way up. No sheet's stability was tested. Structures are Cartesian, in Å.", "method": "The programs are VASP 6.6.1 (our patched build r9) and our DFT code, both without spin polarisation. Each free sheet is relaxed in r²SCAN+rVV10 in VASP, within its structure type, after a rough relaxation in PBEsol. Its band edges against the vacuum are from HSE06 in VASP, plus a shift by spin–orbit coupling. Its r²SCAN edges, which are given for comparison, are also VASP's, without the coupling. For WSi₂N₄, the spin–orbit shift is from r²SCAN in VASP. For BiTeBr, the spin–orbit shift is the difference between HSE06's bands with and without the coupling, in our DFT code. That sheet's bands are then interpolated onto a finer k-mesh, with the help of r²SCAN's bands with the coupling, also from our DFT code. The rise in the vacuum level across BiTeBr is from HSE06 in VASP, plus what the coupling adds to it in our DFT code's HSE06. A slightly strained common cell gives the spacing, the binding and the dipole that joining makes, which is added to the offsets. The stack is relaxed in r²SCAN+rVV10 in VASP, with no dipole correction. Its binding and dipole are from single points in r²SCAN+rVV10 in our DFT code, with a dipole correction and without spin–orbit coupling. The common cell stands for a twisted or incommensurate stack, on which the spacing and binding depend. The sheets' mixing of states and screening of each other are left out, as are excitons, and an alloy is one ordered cell. The check against measurements used only VASP, with spin–orbit shifts from r²SCAN, so the steps in our DFT code are untested against measurement.", "check_against_measurements": {"summary": "No barrier for electrons was scored against a measurement in this family. Five between dichalcogenides of Mo, W or Pt were missed by 0.07 eV on average (Baranowski 2017, Li 2021, Catanzaro 2023, Zhao 2024, Zhang 2025). The one that was found for another sheet, from MoS₂ into BN, is converted from two measurements for holes that disagree (Xing 2020, Huberich 2026), and the calculation is 1.3 eV under their mean. The barrier for holes failed its check, mostly through doubtful measurements that it missed by up to 2.8 eV, as from WSe₂ into SnS₂ (Zribi 2019). It was 0.4 to 0.5 eV too small into BN from three dichalcogenides (Ulstrup 2019, Sushko 2020, Magorrian 2022), and 0.4 too large from MoSe₂ into PbI₂ (Xiao 2020). From WS₂ into GaS it is 0.97 eV, against 0.58 for stoichiometric GaS and 0.92 for a sulphur-poor film (Lu 2021). The least change below is a guess from those misses. No binding energy was checked.", "properties": {"barrier for electrons": {"bar": "unchecked", "least_change_taken_as_resolved": "0.6 eV"}}, "failed": {"barrier for holes": "an error in a change of 1.12 eV, against a bar of 0.35 and 1.07 for predicting no change, mostly through three doubtful measurements among nine"}}, "caution": "Some of these results are doubtful; see the notes after them.", "first": {"name": "WSi2N4", "formula": "WSi2N4", "structure_type": "seven planes, like MoSi₂N₄", "edges_against_the_facing_vacuum_eV": {"r2SCAN": {"valence": -5.199, "conduction": -2.913}, "HSE06": {"valence": -5.583, "conduction": -2.824}, "HSE06_with_spin_orbit_shift": {"valence": -5.598, "conduction": -2.868}}, "edges_in_this_cell's_zone": ["Γ", "K"], "gap_eV": 2.73, "least_direct_gap_eV": 2.76, "vacuum_rise_from_far_to_facing_side_eV": 0.0, "before_relaxing": {"symbols": ["N", "Si", "N", "W", "N", "Si", "N"], "cell": [[2.9484, 0.0, 0.0], [-1.4742, 2.553389, 0.0], [0.0, 0.0, 21.318539]], "positions": [[1.4742, 0.85113, 7.0], [0.0, 1.70226, 7.643982], [0.0, 1.70226, 9.463982], [0.0, 0.0, 10.659269], [0.0, 1.70226, 11.854557], [0.0, 1.70226, 13.674557], [1.4742, 0.85113, 14.318539]]}, "relaxed": {"symbols": ["N", "Si", "N", "W", "N", "Si", "N"], "cell": [[2.895136, 0.0, 0.0], [-1.447568, 2.507261, 0.0], [0.0, 0.0, 20.969224]], "positions": [[1.447568, 0.835754, 7.0], [0.0, 1.671507, 7.492922], [0.0, 1.671507, 9.227917], [0.0, -0.0, 10.484612], [0.0, 1.671507, 11.741307], [0.0, 1.671507, 13.476302], [1.447568, 0.835754, 13.969224]]}}, "second": {"name": "BiTeBr", "formula": "BiTeBr", "structure_type": "octahedra, like CdI₂", "edges_against_the_facing_vacuum_eV": {"r2SCAN": {"valence": -6.791, "conduction": -4.794}, "HSE06": {"valence": -7.059, "conduction": -4.787}, "HSE06_with_spin_orbit_shift": {"valence": -6.918, "conduction": -5.692}}, "edges_in_this_cell's_zone": ["0.24 Å⁻¹ from Γ", "Γ"], "gap_eV": 1.226, "least_direct_gap_eV": 1.325, "vacuum_rise_from_far_to_facing_side_eV": 1.069, "before_relaxing": {"symbols": ["Br", "Bi", "Te"], "cell": [[4.0326, 0.0, 0.0], [-2.0163, 3.492334, 0.0], [0.0, 0.0, 17.483081]], "positions": [[0.0, 2.328223, 7.0], [0.0, 0.0, 8.591157], [2.0163, 1.164111, 10.483081]]}, "relaxed": {"symbols": ["Br", "Bi", "Te"], "cell": [[4.280194, 0.0, 0.0], [-2.140097, 3.706757, 0.0], [0.0, 0.0, 17.579722]], "positions": [[-0.0, 2.471171, 7.0], [-0.0, 0.0, 8.828595], [2.140097, 1.235586, 10.579722]]}}, "alignment": "type III, with the conduction edge of BiTeBr 0.02 eV below the valence edge of WSi₂N₄", "barriers_from_first_into_second_eV": {"electron": -2.75, "hole": 1.246}, "stack": {"principal_strains": [[-0.0072, -0.0072], [0.0073, 0.0073]], "spacing_A": 3.356, "rigid_binding_meV_per_A2": 13.2, "rise_of_second_sheet_by_the_dipole_eV": 0.074, "before_relaxing": {"symbols": ["N", "Si", "N", "W", "N", "Si", "N", "N", "Si", "N", "W", "N", "Si", "N", "N", "Si", "N", "W", "N", "Si", "N", "N", "Si", "N", "W", "N", "Si", "N", "N", "Si", "N", "W", "N", "Si", "N", "N", "Si", "N", "W", "N", "Si", "N", "N", "Si", "N", "W", "N", "Si", "N", "N", "Si", "N", "W", "N", "Si", "N", "N", "Si", "N", "W", "N", "Si", "N", "Br", "Bi", "Te", "Br", "Bi", "Te", "Br", "Bi", "Te", "Br", "Bi", "Te"], "cell": [[8.623125, 0.0, 0.0], [-4.311563, 7.467845, 0.0], [0.0, 0.0, 27.716946]], "positions": [[1.437187, 0.829761, 7.0], [-0.0, 1.659521, 7.492922], [-0.0, 1.659521, 9.227917], [0.0, 0.0, 10.484612], [-0.0, 1.659521, 11.741307], [-0.0, 1.659521, 13.476302], [1.437187, 0.829761, 13.969224], [-0.0, 3.319042, 7.0], [-1.437188, 4.148802, 7.492922], [-1.437188, 4.148802, 9.227917], [-1.437188, 2.489282, 10.484612], [-1.437188, 4.148802, 11.741307], [-1.437188, 4.148802, 13.476302], [-0.0, 3.319042, 13.969224], [-1.437188, 5.808324, 7.0], [-2.874375, 6.638084, 7.492922], [-2.874375, 6.638084, 9.227917], [-2.874375, 4.978563, 10.484612], [-2.874375, 6.638084, 11.741307], [-2.874375, 6.638084, 13.476302], [-1.437188, 5.808324, 13.969224], [4.311562, 0.829761, 7.0], [2.874375, 1.659521, 7.492922], [2.874375, 1.659521, 9.227917], [2.874375, 0.0, 10.484612], [2.874375, 1.659521, 11.741307], [2.874375, 1.659521, 13.476302], [4.311562, 0.829761, 13.969224], [2.874375, 3.319042, 7.0], [1.437187, 4.148802, 7.492922], [1.437187, 4.148802, 9.227917], [1.437187, 2.489282, 10.484612], [1.437187, 4.148802, 11.741307], [1.437187, 4.148802, 13.476302], [2.874375, 3.319042, 13.969224], [1.437187, 5.808324, 7.0], [-0.0, 6.638084, 7.492922], [-0.0, 6.638084, 9.227917], [-0.0, 4.978563, 10.484612], [-0.0, 6.638084, 11.741307], [-0.0, 6.638084, 13.476302], [1.437187, 5.808324, 13.969224], [7.185937, 0.829761, 7.0], [5.74875, 1.659521, 7.492922], [5.74875, 1.659521, 9.227917], [5.74875, 0.0, 10.484612], [5.74875, 1.659521, 11.741307], [5.74875, 1.659521, 13.476302], [7.185937, 0.829761, 13.969224], [5.74875, 3.319042, 7.0], [4.311562, 4.148802, 7.492922], [4.311562, 4.148802, 9.227917], [4.311562, 2.489282, 10.484612], [4.311562, 4.148802, 11.741307], [4.311562, 4.148802, 13.476302], [5.74875, 3.319042, 13.969224], [4.311562, 5.808324, 7.0], [2.874375, 6.638084, 7.492922], [2.874375, 6.638084, 9.227917], [2.874375, 4.978563, 10.484612], [2.874375, 6.638084, 11.741307], [2.874375, 6.638084, 13.476302], [4.311562, 5.808324, 13.969224], [0.31, 2.659282, 17.137224], [-1.845781, 3.903922, 18.965819], [6.777344, 1.414641, 20.716946], [4.621562, 2.659282, 17.137224], [2.465781, 3.903922, 18.965819], [2.465781, 1.414641, 20.716946], [-1.845782, 6.393204, 17.137224], [0.31, 0.17, 18.965819], [4.621563, 5.148563, 20.716946], [2.465781, 6.393204, 17.137224], [4.621562, 0.17, 18.965819], [0.31, 5.148563, 20.716946]]}, "relaxed": {"symbols": ["N", "Si", "N", "W", "N", "Si", "N", "N", "Si", "N", "W", "N", "Si", "N", "N", "Si", "N", "W", "N", "Si", "N", "N", "Si", "N", "W", "N", "Si", "N", "N", "Si", "N", "W", "N", "Si", "N", "N", "Si", "N", "W", "N", "Si", "N", "N", "Si", "N", "W", "N", "Si", "N", "N", "Si", "N", "W", "N", "Si", "N", "N", "Si", "N", "W", "N", "Si", "N", "Br", "Bi", "Te", "Br", "Bi", "Te", "Br", "Bi", "Te", "Br", "Bi", "Te"], "cell": [[8.623125, 0.0, 0.0], [-4.311563, 7.467845, 0.0], [0.0, 0.0, 27.900604]], "positions": [[1.437165, 0.829772, 7.000238], [-1.7e-05, 1.659533, 7.501196], [2.4e-05, 1.659582, 9.23283], [5.8e-05, 0.000116, 10.494307], [0.000108, 1.659261, 11.755776], [-5.2e-05, 1.659744, 13.488215], [1.436875, 0.829583, 13.987472], [-1.5e-05, 3.319061, 7.000336], [-1.437229, 4.148808, 7.501056], [-1.437285, 4.14876, 9.232523], [7.185766, 2.489129, 10.493861], [-1.437775, 4.148485, 11.752849], [-1.437032, 4.148915, 13.483524], [-0.000709, 3.320492, 13.978311], [-1.437198, 5.808339, 7.000326], [-2.874395, 6.638102, 7.501191], [-2.87432, 6.638093, 9.232825], [-2.87461, 4.978517, 10.493855], [-2.874578, 6.638352, 11.755737], [-2.874233, 6.637961, 13.488157], [-1.436302, 5.807025, 13.978183], [4.311539, 0.829766, 7.000111], [2.874367, 1.659542, 7.501142], [2.874394, 1.65955, 9.23283], [2.874426, 0.000138, 10.494126], [2.874448, 1.659593, 11.756641], [2.874206, 1.659437, 13.489689], [4.311653, 0.828665, 13.987182], [2.87435, 3.319052, 7.000109], [1.43719, 4.148813, 7.501139], [1.43716, 4.148783, 9.232698], [1.437178, 2.48931, 10.494132], [1.43778, 4.148728, 11.754436], [1.436909, 4.148977, 13.485879], [2.87347, 3.319696, 13.98724], [1.437173, 5.808342, 7.00035], [-1.6e-05, 6.638119, 7.501141], [-4.3e-05, 6.638086, 9.232696], [-0.000122, 4.978511, 10.493543], [0.000192, 6.638696, 11.754403], [-3e-06, 6.637792, 13.485836], [1.435576, 5.807429, 13.982603], [7.185926, 0.829779, 7.000131], [5.748729, 1.659547, 7.501116], [5.74865, 1.659516, 9.232785], [5.748853, -8.9e-05, 10.494186], [5.748581, 1.659443, 11.75624], [5.748893, 1.659689, 13.48898], [7.18604, 0.830559, 13.987266], [5.748729, 3.319055, 7.0], [4.31155, 4.148814, 7.501114], [4.311493, 4.148736, 9.232786], [4.311502, 2.489266, 10.494405], [4.311386, 4.148736, 11.756238], [4.311768, 4.148875, 13.488971], [5.750475, 3.320065, 13.983785], [4.311554, 5.808341, 7.000111], [2.874385, 6.638114, 7.501235], [2.87438, 6.638099, 9.232933], [2.87433, 4.978725, 10.494191], [2.8745, 6.638186, 11.756772], [2.874199, 6.638003, 13.490066], [4.312299, 5.808051, 13.98726], [0.31157, 2.656014, 17.341792], [-1.846632, 3.903366, 19.162409], [6.776909, 1.415139, 20.900436], [4.620685, 2.658292, 17.338494], [2.466274, 3.902795, 19.161525], [2.466387, 1.415054, 20.900604], [-1.847391, 6.395681, 17.341843], [0.310334, 0.170129, 19.159634], [4.621714, 5.148019, 20.900446], [2.468195, 6.394274, 17.339029], [4.620861, 0.170923, 19.161539], [0.309909, 5.14856, 20.900328]]}}, "notes_on_the_results": {"warnings": ["Whatever its alignment is said to be, the junction has next to no gap, by HSE06's or r²SCAN's edges or at the k-points of the strained stack. Electrons can then cross between the sheets, which the stack's coarse k-mesh counts badly, so the dipole, the barriers and the type of alignment are unreliable.", "WSi₂N₄ isn't polar when free, but distorts in the stack. By our DFT code's single point on that sheet alone, the vacuum level then falls by 0.05 eV across it (4% of the smaller gap), from the first sheet's side to the second's. The dipole and the barriers leave that step out. It may be an artefact of relaxing a polar stack with no dipole correction."]}, "run_times": ["HSE06 bands of a free sheet in our DFT code, on 12×12 k-points (3 atoms): 24 s on 16 vCPUs (Intel Xeon).", "HSE06 bands of a free sheet with spin–orbit coupling in our DFT code, on 12×12 k-points (3 atoms): 322 s on 16 vCPUs (AMD EPYC).", "r²SCAN bands of a free sheet with spin–orbit coupling in our DFT code, on 24×24 k-points (3 atoms): 55 s on 16 vCPUs (Intel Xeon).", "single point in r²SCAN+rVV10, in our DFT code, 3 runs (12 to 75 atoms): 29 to 102 s each on 8 vCPUs (Intel Xeon)."]}